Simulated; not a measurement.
{"formula": "NbC", "space_group": "Fm-3m", "property": "relaxed structure and ground state", "method": {"name": "optB86b-vdW", "program": "VASP 6.6.1", "in_general": "The crystal is relaxed with density functional theory in VASP, a plane-wave PAW code, using optB86b-vdW, a nonlocal van der Waals functional, with spin. DFT starts from a learned potential's guess (PET-MAD or PET-OMat) where that lies near the starting structure, and from the starting structure too where the guess goes far. A few collinear magnetic orders are tried wherever a moment survives, and the relaxation keeps the starting symmetry unless such an order lowers it. All this is at 0 K, for perfectly ordered crystals, without zero-point energy, spin–orbit coupling or a Hubbard U. VASP gives the energies, forces and stresses, and our own optimiser moves the atoms and the cell, with the stress corrected for the finite cutoff."}, "values": {"volume_Å3_per_atom": 11.19, "density_g_per_cm3": 7.79, "formation_energy_eV_per_atom": -0.637, "band_gap_eV": 0.0, "magnetic_order": "none"}, "structure": {"cell": {"a": 4.473}, "sites": [["Nb", "4a", 0, 0, 0], ["C", "4b", 0.5, 0.5, 0.5]], "relaxed_in": "optB86b-vdW", "starting_structure": "a measured one from the Crystallography Open Database", "before_relaxation": {"space_group": "Fm-3m", "cell": {"a": 4.469}, "sites": [["Nb", "4a", 0, 0, 0], ["C", "4b", 0.5, 0.5, 0.5]]}}, "measured": ["Measured at an unlisted temperature: a = 4.469 Å (Wyckoff, Crystal Structures, volume 1, 1963; COD 9008682). The relaxed volume is 0.3% larger."], "notes_on_the_results": {"notes": ["Relaxed NbC: space group Fm-3m, 2 atoms in the primitive cell, 11.19 Å³ per atom, 7.79 g/cm³", "Neighbours: Nb has 6 C at 2.24 Å and 12 Nb at 3.16 Å [NbC₆ octahedron]. C has 6 Nb at 2.24 Å.", "Formation energy: −0.637 eV per atom, from bcc Nb (space group Im-3m) and graphite (space group P6_3/mmc).", "Magnetism: no moments. No lower state came from starting with parallel spins.", "Band gap (optB86b-vdW): none, so it is a metal. The density of states at the Fermi level, averaged over about 0.1 eV, is 0.37 per eV per atom."]}, "run_times": {"this_calculation": ["VASP, optB86b-vdW single point, 3 runs (2 atoms, light settings): from 11 s (12×12×12 k-mesh) to 17 s (12×12×12 k-mesh, spin-polarised) on 16 vCPUs, summing to 44 s.", "The learned potential PET-OMat, finite-difference Hessian to precondition DFT's relaxation, 2 runs (2 atoms): 8 s each on 4 vCPUs (AMD EPYC).", "VASP, optB86b-vdW relaxation, 2 runs (2 atoms, 3 steps): 27 s (2,000 k-points) and 45 s (17×17×17 k-mesh) on 16 vCPUs (AMD EPYC).", "VASP, optB86b-vdW single point with band energies (2 atoms, 2,000 k-points, bands at 177 k-points): 26 s on 16 vCPUs (AMD EPYC).", "Together these used 39 vCPU-minutes."]}}